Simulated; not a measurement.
{"formula": "Mg2InSn2", "space_group": "P4/mbm", "property": "plasma frequency and Fermi velocity", "method": {"name": "r²SCAN", "program": "The DFT code and BoltzTraP2 26.3.1", "known_error": "In our tests on 28 metals, its plasma frequencies missed the measured ones by 13% in the median and were mostly too high, most of all in the magnets Fe and FeSn, at 1.7 and 2.6 times the measured."}, "notes": ["BoltzTraP2 interpolated the bands from 9960 irreducible k-points. The sums over the Fermi surface are at 300 K, without spin–orbit coupling. The plasma frequency is Drude's, unscreened. All electrons are taken to have one mean free path λ, which isn't calculated. Correlations that make electrons heavier are left out.", "The remaining notes are on the crystal's structure and ground state.", "r²SCAN puts grey tin, the reference for Sn, about 0.1 eV per atom too far below white tin, the metal (against the real difference in Mehl et al., arXiv:2010.07168). So a metal's formation energy can be about 0.1 eV too high for each Sn atom, as our fit to measured intermetallics also finds, with a wide scatter. That changes its energy above the hull only where elemental Sn is a competing phase."], "values": {"plasma_frequency_eV": 6.31, "rms_fermi_velocity_1e5_m_per_s": 10.9, "resistivity_times_mean_free_path_1e-16_ohm_m2": 14.5, "lowest_plasma_frequency_eV": 4.73, "highest_plasma_frequency_eV": 8.64, "resistivity_times_mean_free_path_along_best_axis_1e-16_ohm_m2": 8.73, "resistivity_times_mean_free_path_along_worst_axis_1e-16_ohm_m2": 21.7}, "structure": {"cell": {"a": 8.885, "c": 3.149}, "sites": [["Mg", "4g", 0.1338, 0.6338, 0], ["In", "2b", 0, 0, 0.5], ["Sn", "4h", 0.3377, 0.8377, 0.5]], "relaxed_in": "r²SCAN", "starting_structure": "a calculated one from the Alexandria database"}, "ground_state": {"method": "r²SCAN", "program": "dft", "energy_above_hull_meV_per_atom": 88, "magnetic_order": "none"}, "notes_on_the_results": {"notes": ["The plasma frequency is 4.73 eV in the ab plane and 8.64 along c, with a root mean square of 6.31. On their own k-mesh, these sums have 0.32 states per eV and atom at the Fermi level.", "The resistivity times λ is 21.7 × 10⁻¹⁶ Ω m² in the ab plane and 8.73 along c, with a harmonic mean of 14.5."]}, "run_times": {"this_property": ["r²SCAN single point with band energies (10 atoms, 224 k-points, bands at 45 k-points): 16 s on 4 vCPUs (AMD EPYC).", "r²SCAN single point with band energies, 16 runs (10 atoms, 224 k-points): from 8 s (bands at 105 k-points) to 84 s (bands at 2,490 k-points) on 16 vCPUs (AMD EPYC), summing to 8.5 min.", "BoltzTraP2, band interpolation and Boltzmann transport, 5 runs (10 atoms, 6 bands): from 7 s (45 irreducible k-points) to 24 s (1,440 irreducible k-points) on 4 vCPUs (AMD EPYC), summing to 71 s.", "BoltzTraP2, band interpolation and Boltzmann transport, 2 runs (10 atoms, 6 bands): 76 s (3,762 irreducible k-points) and 9.6 min (9,960 irreducible k-points) on 32 vCPUs (AMD EPYC).", "Together these used 8.1 vCPU-hours."]}}